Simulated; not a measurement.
{"formula": "V4CrRu5", "space_group": "P4/mmm", "property": "Bader charges", "method": {"name": "r²SCAN, with Bader's analysis of the density", "program": "our DFT code", "known_error": "In our tests on over 100 crystals, our DFT code's and VASP's mean charges of an element differed by 0.01 e in the median, and by about 0.3 e at most, in perchlorates, where our DFT code's match a calculation with all the electrons."}, "notes": ["Sites are numbered by element in the order of the structure's list, and are given only where an element's atoms differ by 0.05 e or more.", "A Bader charge is not an oxidation state: in a salt it's usually smaller, and in an alloy it also counts how the atoms share the space.", "Our own script averages the atoms' charges, and gives any maximum of the density on a bond between two like atoms of a non-metal or metalloid to those atoms.", "Electrons between the atoms, as in an electride, count as an atom's unless the density has a maximum there.", "The remaining notes are on the crystal's structure and ground state.", "r²SCAN puts the magnetic metals Cr, Fe and Co too low in energy beside many of their compounds, so one that has been made can seem unstable, most of all where that element is among its competing phases.", "r²SCAN can give a metal moments that are too large, or that the real one lacks, and can choose the wrong order."], "structure": {"cell": {"a": 2.992, "c": 15.144}, "sites": [["V", "2g", 0, 0, 0.1977], ["V", "2g", 0, 0, 0.3999], ["Cr", "1a", 0, 0, 0], ["Ru", "1d", 0.5, 0.5, 0.5], ["Ru", "2h", 0.5, 0.5, 0.1137], ["Ru", "2h", 0.5, 0.5, 0.3037]], "relaxed_in": "r²SCAN", "starting_structure": "a calculated one from the Alexandria database"}, "values": {"mean_charges_e": {"V": 1.14, "Cr": 0.7, "Ru": -1.05}, "charges_of_unlike_sites_e": {"Ru1": -1.1, "Ru2": -1.02, "Ru3": -1.05}, "mean_basin_volumes_Å3": {"V": 9.1, "Cr": 11.4, "Ru": 17.6}}, "ground_state": {"method": "r²SCAN", "program": "our DFT code", "energy_above_hull_meV_per_atom": 37, "magnetic_order": "ferrimagnetic"}, "notes_on_the_results": {"notes": ["The remaining notes are on the crystal's structure and ground state.", "Against the structure on which the magnetic orders were first compared, the lowest one's relaxation shifts atoms by up to 0.07 Å."]}, "run_times": {"this_property": ["Our DFT code, r²SCAN single point with Bader charges (20 atoms, 324 k-points, spin-polarised): 85 s on 16 vCPUs (AMD EPYC)."]}}